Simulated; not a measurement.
{"material": "monolayer PbI₂ on PdBi₂", "family": "contacts to monolayer semiconductors", "design": {"channel": "PbI2", "contact": "PdBi2", "face": null}, "system": "monolayer PbI₂ on PdBi₂", "channel": "PbI₂", "contact": "PdBi₂", "contact_structure": "β", "contact_face": "(001)", "method": "One unstrained sheet on a slab of the contact, relaxed in r²SCAN+rVV10 by our DFT code, with 0.1 eV of Gaussian smearing, from a structure that the learned potential PET-MAD had chosen and relaxed. The Fermi level and the electrostatic potential are from r²SCAN+rVV10 single points in our DFT code. The work of separation is from r²SCAN+rVV10 single points on the whole and its two parts, in our DFT code. The free sheet's HSE06 band edges, from our DFT code, with spin–orbit shifts from HSE06 runs with and without the coupling in our DFT code, are placed by the electrostatic potential at the sheet's innermost atoms. The values are the cells' weighted mean. The check against measurements used spin–orbit shifts from r²SCAN+rVV10 in VASP, and wasn't repeated with the shifts that are used here.", "check_against_measurements": {"summary": "Against published spectra of 18 monolayers on clean conductors (such as those of Bruix et al.), hole barriers were 0.20 eV off (root mean square, and 0.64 at worst), and the change from one channel to another 0.13 eV off, while three monolayer transistors' electron barriers (Xing et al. and Liu et al.) were 0.16 to 0.63 eV under the calculated ones. The change from one contact to another is much less sure: in those spectra it was 0.23 eV off, no better than predicting no change (0.20), and in devices, mostly of thicker flakes that were calculated as one sheet, it was 0.34 eV off against 0.42, a gain that rests on one laboratory's series, with only 5 of 14 large calculated changes measured at half their size or more. One more measured contact gave no result, as its relaxation didn't settle. A later comparison, with one spectrum each of MoSSe, WSSe, PtTe₂, phosphorene, arsenene and PbI₂ (such as that of Sakano et al.), was worse: their hole barriers were 0.38 eV off (0.73 for phosphorene), and a change of channel 0.41 eV, against 0.73 for predicting none. Beyond those, only the dichalcogenides of Mo and W, PtSe₂, InSe and GaSe were compared. The other properties, the metallic compounds and most of the other contacts weren't.", "properties": {"electron barrier": {"bar": "missed, with an error of 0.23 eV in a change of contact in spectra, against 0.20 for predicting no change, though it met the bar in devices and, over all the spectra, for a change of channel", "least_change_taken_as_resolved": "0.45 eV"}, "hole barrier": {"bar": "missed, with an error of 0.23 eV in a change of contact in spectra, against 0.20 for predicting no change, though it met the bar in devices and, over all the spectra, for a change of channel", "least_change_taken_as_resolved": "0.45 eV"}}, "failed": {"a barrier's change between two contacts, against spectra": "an error in a change of 0.23 eV, against a bar of 0.40 and 0.20 for predicting no change, though it beat that against devices"}}, "limits": "This is an ideal, clean and static contact to an undoped sheet, unlike a metal that is evaporated straight onto one. The free sheet's edges are moved rigidly, which leaves out the contact's screening of the gap and the mixing of their states. Barriers read from transistors can be far lower. Only pure Fe, Co and Ni have spin, and no charge density wave is looked for, though a contact's free top layer can relax into one. The sheet can shift one thin slab's work function by up to about 0.3 eV.", "caution": "Some of these results are doubtful; see the notes after them.", "definitions": "The electron barrier is the sheet's conduction edge less the Fermi level, and the hole barrier the Fermi level less its valence edge. The spacing is between the two facing planes of atoms. The work of separation parts the two without letting either relax.", "free_sheet": {"structure": "1T", "lattice_A": [4.556, 4.556], "ionisation_energy_eV": 6.732, "electron_affinity_eV": 4.278}, "values": {"electron_barrier_eV": -0.424, "hole_barrier_eV": 2.878, "work_function_of_slab_underside_eV": 3.815, "vacuum_level_change_on_adding_sheet_eV": 0.016, "rigid_work_of_separation_J_per_m2": 0.229, "spacing_between_outer_planes_A": 3.707}, "cells": [{"contact_thickness": "2 layers", "contact_strains": [0.0119, -0.0098], "area_A2": 215.69, "weight": 1, "values": {"electron_barrier_eV": -0.424, "hole_barrier_eV": 2.878, "work_function_of_slab_underside_eV": 3.815, "vacuum_level_change_on_adding_sheet_eV": 0.016, "rigid_work_of_separation_J_per_m2": 0.229, "spacing_between_outer_planes_A": 3.707}, "largest_force_eV_per_A": 0.028, "structure_from_learned_potential": {"cell_A": [[-2.278, 11.836, 0.0], [-18.223, 0.0, 0.0], [0.0, 0.0, 31.567]], "symbols": ["I", "Pb", "I", "I", "Pb", "I", "I", "Pb", "I", "I", "Pb", "I", "I", "Pb", "I", "I", "Pb", "I", "I", "Pb", "I", "I", "Pb", "I", "I", "Pb", "I", "I", "Pb", "I", "I", "Pb", "I", "I", "Pb", "I", "Bi", "Bi", "Bi", "Bi", "Bi", "Bi", "Bi", "Bi", "Bi", "Bi", "Bi", "Bi", "Bi", "Bi", "Bi", "Bi", "Bi", "Bi", "Bi", "Pd", "Pd", "Pd", "Pd", "Pd", "Pd", "Pd", "Pd", "Pd", "Pd", "Pd", "Pd", "Pd", "Pd", "Pd", "Pd", "Pd", "Pd", "Pd", "Bi", "Bi", "Bi", "Bi", "Bi", "Bi", "Bi", "Bi", "Bi", "Bi", "Bi", "Bi", "Bi", "Bi", "Bi", "Bi", "Bi", "Bi", "Bi", "Bi", "Bi", "Bi", "Bi", "Bi", "Bi", "Bi", "Bi", "Bi", "Bi", "Bi", "Bi", "Bi", "Bi", "Bi", "Bi", "Bi", "Bi", "Bi", "Pd", "Pd", "Pd", "Pd", "Pd", "Pd", "Pd", "Pd", "Pd", "Pd", "Pd", "Pd", "Pd", "Pd", "Pd", "Pd", "Pd", "Pd", "Pd", "Bi", "Bi", "Bi", "Bi", "Bi", "Bi", "Bi", "Bi", "Bi", "Bi", "Bi", "Bi", "Bi", "Bi", "Bi", "Bi", "Bi", "Bi", "Bi"], "positions_A": [[-16.054, 0.313, 24.552], [-16.059, 2.948, 22.675], [-13.764, 1.601, 20.79], [-18.348, 4.284, 24.517], [-18.342, 6.923, 22.646], [-16.049, 5.568, 20.778], [-20.617, 8.251, 24.51], [-20.608, 10.881, 22.635], [-18.327, 9.552, 20.725], [-11.459, 0.309, 24.533], [-11.458, 2.941, 22.65], [-9.165, 1.619, 20.709], [-13.744, 4.229, 24.529], [-13.746, 6.88, 22.681], [-11.464, 5.574, 20.729], [-16.04, 8.174, 24.547], [-16.045, 10.828, 22.699], [-13.731, 9.526, 20.806], [-6.909, 0.331, 24.567], [-6.928, 2.946, 22.668], [-4.679, 1.622, 20.731], [-9.201, 4.276, 24.531], [-9.187, 6.892, 22.63], [-6.908, 5.533, 20.712], [-11.451, 8.2, 24.526], [-11.443, 10.845, 22.669], [-9.186, 9.506, 20.693], [-2.382, 0.365, 24.501], [-2.39, 2.986, 22.619], [-0.112, 1.678, 20.698], [-4.644, 4.301, 24.512], [-4.66, 6.923, 22.635], [-2.392, 5.643, 20.693], [-6.926, 8.22, 24.526], [-6.943, 10.85, 22.657], [-4.665, 9.578, 20.725], [-10.643, 0.613, 17.189], [-13.772, 1.91, 17.044], [-16.951, 3.15, 17.196], [0.023, -0.08, 17.146], [-3.034, 1.241, 17.247], [-6.254, 2.526, 17.202], [-9.401, 3.802, 17.256], [-12.434, 5.0, 17.004], [-15.541, 6.247, 17.073], [-18.603, 7.469, 17.265], [-1.737, 4.363, 17.104], [-4.912, 5.606, 17.08], [-7.989, 6.871, 17.256], [-11.116, 8.135, 17.185], [-14.305, 9.356, 17.091], [-17.337, 10.663, 17.048], [-3.574, 8.707, 17.138], [-6.724, 10.034, 17.246], [-9.831, 11.255, 17.085], [-8.513, 1.731, 15.486], [-11.474, 2.713, 15.402], [-14.88, 3.985, 15.367], [-16.08, 1.075, 15.4], [-0.866, 2.09, 15.458], [-4.007, 3.301, 15.479], [-7.288, 4.646, 15.498], [-10.08, 6.028, 15.458], [-13.272, 7.286, 15.38], [-16.57, 8.372, 15.384], [-17.749, 5.384, 15.403], [-2.48, 6.627, 15.463], [-5.885, 7.915, 15.483], [-8.848, 8.951, 15.493], [-12.153, 10.235, 15.414], [-15.002, 11.604, 15.372], [-19.528, 9.516, 15.451], [-4.58, 10.907, 15.48], [-5.174, 0.414, 15.501], [-10.593, 0.628, 13.626], [-13.769, 1.909, 13.674], [-16.996, 3.129, 13.606], [-0.01, -0.082, 13.724], [-3.07, 1.245, 13.669], [-6.245, 2.521, 13.741], [-9.365, 3.802, 13.646], [-12.43, 5.003, 13.752], [-15.556, 6.239, 13.66], [-18.662, 7.479, 13.573], [-1.789, 4.363, 13.749], [-4.911, 5.604, 13.838], [-7.961, 6.87, 13.668], [-11.073, 8.139, 13.673], [-14.298, 9.36, 13.644], [-17.363, 10.654, 13.724], [-3.615, 8.705, 13.75], [-6.729, 10.029, 13.698], [-9.806, 11.257, 13.822], [-15.166, 11.525, 10.482], [-16.005, 0.934, 10.482], [-0.899, 2.18, 10.482], [-4.496, 10.902, 10.482], [-5.335, 0.312, 10.482], [-8.452, 1.557, 10.482], [-11.569, 2.803, 10.482], [-14.686, 4.049, 10.482], [-17.803, 5.295, 10.482], [-2.698, 6.541, 10.482], [-4.016, 3.426, 10.482], [-7.133, 4.672, 10.482], [-10.25, 5.918, 10.482], [-13.368, 7.164, 10.482], [-16.484, 8.41, 10.482], [-19.602, 9.656, 10.482], [-5.814, 7.787, 10.482], [-8.932, 9.033, 10.482], [-12.049, 10.279, 10.482], [-10.67, 0.623, 8.727], [-13.787, 1.869, 8.727], [-16.904, 3.115, 8.727], [0.0, 0.0, 8.727], [-3.117, 1.246, 8.727], [-6.234, 2.492, 8.727], [-9.351, 3.738, 8.727], [-12.468, 4.984, 8.727], [-15.585, 6.23, 8.727], [-18.702, 7.475, 8.727], [-1.798, 4.361, 8.727], [-4.915, 5.607, 8.727], [-8.033, 6.852, 8.727], [-11.15, 8.098, 8.727], [-14.267, 9.344, 8.727], [-17.384, 10.59, 8.727], [-3.597, 8.721, 8.727], [-6.714, 9.967, 8.727], [-9.831, 11.213, 8.727], [-15.166, 11.525, 7.0], [-16.005, 0.934, 7.0], [-0.899, 2.18, 7.0], [-4.496, 10.902, 7.0], [-5.335, 0.312, 7.0], [-8.452, 1.557, 7.0], [-11.569, 2.803, 7.0], [-14.686, 4.049, 7.0], [-17.803, 5.295, 7.0], [-2.698, 6.541, 7.0], [-4.016, 3.426, 7.0], [-7.133, 4.672, 7.0], [-10.25, 5.918, 7.0], [-13.368, 7.164, 7.0], [-16.484, 8.41, 7.0], [-19.602, 9.656, 7.0], [-5.814, 7.787, 7.0], [-8.932, 9.033, 7.0], [-12.049, 10.279, 7.0]]}, "structure_after_dft": {"cell_A": [[-2.278, 11.836, 0.0], [-18.223, 0.0, 0.0], [0.0, 0.0, 31.567]], "symbols": ["I", "Pb", "I", "I", "Pb", "I", "I", "Pb", "I", "I", "Pb", "I", "I", "Pb", "I", "I", "Pb", "I", "I", "Pb", "I", "I", "Pb", "I", "I", "Pb", "I", "I", "Pb", "I", "I", "Pb", "I", "I", "Pb", "I", "Bi", "Bi", "Bi", "Bi", "Bi", "Bi", "Bi", "Bi", "Bi", "Bi", "Bi", "Bi", "Bi", "Bi", "Bi", "Bi", "Bi", "Bi", "Bi", "Pd", "Pd", "Pd", "Pd", "Pd", "Pd", "Pd", "Pd", "Pd", "Pd", "Pd", "Pd", "Pd", "Pd", "Pd", "Pd", "Pd", "Pd", "Pd", "Bi", "Bi", "Bi", "Bi", "Bi", "Bi", "Bi", "Bi", "Bi", "Bi", "Bi", "Bi", "Bi", "Bi", "Bi", "Bi", "Bi", "Bi", "Bi", "Bi", "Bi", "Bi", "Bi", "Bi", "Bi", "Bi", "Bi", "Bi", "Bi", "Bi", "Bi", "Bi", "Bi", "Bi", "Bi", "Bi", "Bi", "Bi", "Pd", "Pd", "Pd", "Pd", "Pd", "Pd", "Pd", "Pd", "Pd", "Pd", "Pd", "Pd", "Pd", "Pd", "Pd", "Pd", "Pd", "Pd", "Pd", "Bi", "Bi", "Bi", "Bi", "Bi", "Bi", "Bi", "Bi", "Bi", "Bi", "Bi", "Bi", "Bi", "Bi", "Bi", "Bi", "Bi", "Bi", "Bi"], "positions_A": [[-16.053, 0.3, 24.569], [-16.049, 2.944, 22.698], [-13.767, 1.615, 20.815], [-18.347, 4.265, 24.549], [-18.327, 6.904, 22.67], [-16.044, 5.558, 20.797], [-20.611, 8.238, 24.529], [-20.598, 10.864, 22.64], [-18.308, 9.526, 20.766], [-11.453, 0.31, 24.549], [-11.458, 2.939, 22.668], [-9.181, 1.623, 20.743], [-13.737, 4.245, 24.558], [-13.746, 6.88, 22.686], [-11.46, 5.58, 20.772], [-16.032, 8.181, 24.568], [-16.038, 10.826, 22.704], [-13.75, 9.521, 20.804], [-6.922, 0.327, 24.559], [-6.924, 2.947, 22.657], [-4.663, 1.624, 20.748], [-9.193, 4.262, 24.551], [-9.185, 6.889, 22.657], [-6.921, 5.557, 20.741], [-11.46, 8.204, 24.546], [-11.453, 10.835, 22.659], [-9.186, 9.5, 20.737], [-2.371, 0.356, 24.516], [-2.379, 2.975, 22.624], [-0.087, 1.672, 20.74], [-4.642, 4.292, 24.522], [-4.657, 6.915, 22.641], [-2.377, 5.636, 20.735], [-6.918, 8.22, 24.549], [-6.936, 10.845, 22.662], [-4.665, 9.566, 20.752], [-10.67, 0.622, 17.052], [-13.786, 1.888, 16.984], [-16.885, 3.123, 17.048], [0.024, -0.037, 17.075], [-3.085, 1.24, 17.064], [-6.26, 2.524, 17.096], [-9.346, 3.764, 17.097], [-12.472, 4.981, 17.02], [-15.575, 6.261, 17.005], [-18.687, 7.466, 17.064], [-1.767, 4.319, 17.048], [-4.904, 5.606, 17.074], [-8.053, 6.89, 17.094], [-11.144, 8.107, 17.081], [-14.266, 9.352, 16.991], [-17.371, 10.614, 17.029], [-3.559, 8.695, 17.056], [-6.707, 9.99, 17.076], [-9.831, 11.25, 17.093], [-8.462, 1.589, 15.329], [-11.515, 2.808, 15.284], [-14.705, 4.077, 15.259], [-16.035, 0.937, 15.273], [-0.854, 2.13, 15.306], [-4.041, 3.422, 15.328], [-7.151, 4.706, 15.341], [-10.235, 5.931, 15.315], [-13.326, 7.166, 15.271], [-16.519, 8.431, 15.266], [-17.798, 5.297, 15.283], [-2.661, 6.51, 15.316], [-5.825, 7.787, 15.334], [-8.94, 9.065, 15.338], [-11.999, 10.286, 15.3], [-15.154, 11.54, 15.26], [-19.575, 9.641, 15.291], [-4.467, 10.902, 15.318], [-5.338, 0.347, 15.338], [-10.642, 0.63, 13.552], [-13.779, 1.885, 13.546], [-16.906, 3.117, 13.537], [0.002, -0.027, 13.541], [-3.115, 1.246, 13.588], [-6.242, 2.515, 13.583], [-9.33, 3.764, 13.561], [-12.45, 4.984, 13.551], [-15.582, 6.254, 13.536], [-18.707, 7.464, 13.538], [-1.794, 4.331, 13.572], [-4.917, 5.607, 13.595], [-8.028, 6.881, 13.581], [-11.123, 8.112, 13.555], [-14.244, 9.353, 13.554], [-17.385, 10.604, 13.531], [-3.592, 8.702, 13.581], [-6.705, 9.984, 13.601], [-9.811, 11.243, 13.578], [-15.166, 11.525, 10.606], [-16.005, 0.934, 10.606], [-0.899, 2.18, 10.606], [-4.496, 10.902, 10.606], [-5.335, 0.312, 10.606], [-8.452, 1.557, 10.606], [-11.569, 2.803, 10.606], [-14.686, 4.049, 10.606], [-17.803, 5.295, 10.606], [-2.698, 6.541, 10.606], [-4.016, 3.426, 10.606], [-7.133, 4.672, 10.606], [-10.25, 5.918, 10.606], [-13.368, 7.164, 10.606], [-16.484, 8.41, 10.606], [-19.602, 9.656, 10.606], [-5.814, 7.787, 10.606], [-8.932, 9.033, 10.606], [-12.049, 10.279, 10.606], [-10.67, 0.623, 8.861], [-13.787, 1.869, 8.861], [-16.904, 3.115, 8.861], [0.0, 0.0, 8.861], [-3.117, 1.246, 8.861], [-6.234, 2.492, 8.861], [-9.351, 3.738, 8.861], [-12.468, 4.984, 8.861], [-15.585, 6.23, 8.861], [-18.702, 7.475, 8.861], [-1.798, 4.361, 8.861], [-4.915, 5.607, 8.861], [-8.033, 6.852, 8.861], [-11.15, 8.098, 8.861], [-14.267, 9.344, 8.861], [-17.384, 10.59, 8.861], [-3.597, 8.721, 8.861], [-6.714, 9.967, 8.861], [-9.831, 11.213, 8.861], [-15.166, 11.525, 7.109], [-16.005, 0.934, 7.109], [-0.899, 2.18, 7.109], [-4.496, 10.902, 7.109], [-5.335, 0.312, 7.109], [-8.452, 1.557, 7.109], [-11.569, 2.803, 7.109], [-14.686, 4.049, 7.109], [-17.803, 5.295, 7.109], [-2.698, 6.541, 7.109], [-4.016, 3.426, 7.109], [-7.133, 4.672, 7.109], [-10.25, 5.918, 7.109], [-13.368, 7.164, 7.109], [-16.484, 8.41, 7.109], [-19.602, 9.656, 7.109], [-5.814, 7.787, 7.109], [-8.932, 9.033, 7.109], [-12.049, 10.279, 7.109]]}}], "notes_on_the_results": {"notes": ["the contact's top layer has distorted, by up to 0.07 Å, as in a charge density wave that fits this cell or by the sheet's pull, while the slab's bottom was held flat, so the barriers and the step in the vacuum level include any change that this makes in the contact", "a negative electron barrier means that there is none, and its size is overstated, by up to 0.62 eV, since in the slab's own method, which has no spin–orbit coupling, that band begins to fill so much later"]}, "run_times": ["starting structure from the learned potential PET-MAD (150 atoms): 102 s on 16 vCPUs (AMD EPYC).", "r²SCAN+rVV10 relaxation in our DFT code (150 atoms): 4,664 s on 60 vCPUs (Intel Xeon).", "r²SCAN+rVV10 single point in our DFT code (150 atoms): 371 s on 60 vCPUs (AMD EPYC).", "r²SCAN+rVV10 single points on the whole and its two parts in our DFT code (150 atoms): 537 s on 60 vCPUs (Intel Xeon).", "HSE06 run on the free sheet of PbI₂ for its spin–orbit shifts, without the coupling, started from r²SCAN, in our DFT code (3 atoms): 760 s on 16 vCPUs (Intel Xeon).", "HSE06 run on the free sheet of PbI₂ for its spin–orbit shifts, with the coupling, started from r²SCAN, in our DFT code (3 atoms): 3,174 s on 16 vCPUs (Intel Xeon)."]}